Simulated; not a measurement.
{"formula": "CaV4O6", "space_group": "P2_1/m", "property": "magnetic ground state among collinear orders", "method": {"name": "r²SCAN+U (U = 1 eV on V)", "program": "dft", "known_error": "On oxides and halides with a U in our tests, it told rightly whether a magnet has a net moment or is an antiferromagnet in 158 of 184, missed measured ordered moments by 0.3 μB on average, and gave an order to 10 of 11 that really have none. Its competing phases and elements may have used one too. Put on one zero, their energies agreed within 0.13 meV per atom in nine of ten, but about one magnetic run in fifty ended in another state."}, "notes": ["The moments are spins alone, and a site's is that within a sphere whose radius is about 0.4 of its atom's shortest bond.", "A label such as V1 counts that element's sites, in the structure's order.", "In our tests on oxides, the gap in r²SCAN with a U missed measured ones by 0.5 eV on average, and was about as often too wide as too narrow.", "With a U, an order of the d orbitals can distort a crystal far more than it really does."], "caution": "Some of these results are doubtful; see the notes after them.", "structure": {"cell": {"a": 3.039, "b": 15.339, "c": 5.14, "beta": 106.02}, "sites": [["Ca", "2e", 0.1485, 0.25, 0.3141], ["V", "4f", 0.0978, 0.6344, 0.1856], ["V", "4f", 0.3774, 0.5425, 0.7165], ["O", "2a", 0, 0, 0], ["O", "2e", 0.8133, 0.25, 0.6637], ["O", "4f", 0.2633, 0.0825, 0.5481], ["O", "4f", 0.4629, 0.6551, 0.9112]], "relaxed_in": "r²SCAN+U (U = 1 eV on V)", "starting_structure": "a calculated one from the Materials Project"}, "values": {"magnetic_order": "antiferromagnetic", "kind_of_order_is_decided_in_this_method": true, "net_moment_μB_per_formula_unit": 0.0, "site_moments_μB": {"V1": [1.76, -1.76], "V2": [1.77, -1.77], "O2": [0.07, -0.07]}, "list_of_orders": [{"order": "the ground state's order (spins opposed in half of the V2–V2 pairs at 2.93 Å, all of the V1–V2 pairs at 2.98 Å, all of the V2–V2 pairs at 3.09 Å, none of the V1–V1 pairs at 3.55 Å, none of the V1–V2 pairs at 4.26 Å and none of the V2–V2 pairs at 4.33 Å)", "energy_meV_per_magnetic_atom": -169}, {"order": "spins opposed in half of the V2–V2 pairs at 2.93 Å, none of the V1–V2 pairs at 2.98 Å, all of the V2–V2 pairs at 3.09 Å, none of the V1–V1 pairs at 3.55 Å, all of the V1–V2 pairs at 4.26 Å and none of the V2–V2 pairs at 4.33 Å", "energy_meV_per_magnetic_atom": -142}, {"order": "spins opposed in all of the V2–V2 pairs at 2.93 Å, all of the V1–V2 pairs at 2.98 Å, all of the V2–V2 pairs at 3.09 Å, none of the V1–V1 pairs at 3.55 Å, all of the V1–V2 pairs at 4.26 Å and all of the V2–V2 pairs at 4.33 Å", "energy_meV_per_magnetic_atom": -109}, {"order": "parallel spins", "energy_meV_per_magnetic_atom": 0}]}, "ground_state": {"method": "r²SCAN+U", "program": "dft", "energy_above_hull_meV_per_atom": 17}, "notes_on_the_results": {"notes": ["By their coarse meshes of k-points, the list's energies can be several meV off.", "The crystal's relaxation began in space group Cmcm with 22 atoms in the primitive cell, and didn't keep that symmetry.", "Spins are parallel out to 2.85 Å, and opposed in all of the V1–V2 pairs at 2.98 Å and in all of the V2–V2 pairs at 3.02 Å. The pairs that O bridges at over 140° are V–O–V at 4.19 to 4.51 Å (175 to 180°), all parallel.", "This is the lowest state found from 71 collinear starts. The list's distances and energies, per V, are from rougher runs with fewer k-points, on one structure close to the final one. With the two compared states relaxed and with the full k-points, this state lies 138 meV per V below parallel spins. The list leaves out further states, from −102 up.", "Parallel spins gain 14.3 meV per V by a distortion that changes the crystal's symmetry, to which an opposed order led, and the comparison allows for that.", "The electrons with a U may settle in several states, and this is the lowest that a search found in this cell. The orbitals with a U have less symmetry than the starting structure, and the atoms were free to follow."]}}